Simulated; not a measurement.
{"formula": "BaPb2CdBr8", "space_group": "P2/m", "property": "relaxed structure and formation energy", "method": {"name": "r²SCAN+rVV10", "program": "dft"}, "notes": ["A learned potential took the relaxation's first steps, and DFT finished it. No distortion of lower symmetry was looked for, except any that an order of spins or orbitals brings, so the crystal may be unstable against one.", "The values with spin–orbit coupling rest on a further run, with no atom moved. All the others leave it out. In our tests on four compounds of Pb, formation energies lay 0.12 eV per atom below measured enthalpies on average without the coupling, and 0.03 below with it.", "The hull is built from a list of measured and predicted phases of these elements, in the same method. Most of those were relaxed by a learned potential and then loosely by DFT, which in a few left the potential's cell as it was.", "Without spin–orbit coupling, which lowers free atoms of Tl, Pb, Bi and Po, the cohesive energy is too high.", "A label such as Br1 counts that element's sites, in the structure's order.", "The formation energy is relative to bcc Ba, fcc Pb, hcp Cd and solid Br₂.", "Our list of phases has no other structure of this formula, so none was compared.", "Without spin–orbit coupling, the gap in r²SCAN+rVV10 of a halide of Tl or Pb is typically about 10% too narrow.", "With spin–orbit coupling a gap in r²SCAN+rVV10 is usually too narrow, so it needn't be nearer the real one than the gap without."], "values": {"formation_energy_eV_per_atom": -1.348, "energy_above_hull_meV_per_atom": 81, "cohesive_energy_eV_per_atom": 3.15, "band_gap_eV": 2.92, "gap_is_direct": false, "least_direct_gap_eV": 3.1, "density_g_per_cm3": 5.07, "volume_Å3_per_atom": 35.56, "magnetic_order": "none", "formation_energy_with_spin_orbit_eV_per_atom": -1.298, "band_gap_with_spin_orbit_eV": 2.61, "least_direct_gap_with_spin_orbit_eV": 2.61, "dimensions_of_bonding": 3, "is_polar": false, "nearest_neighbours_Å": {"Cd–Br": 2.76, "Pb–Br": 3.02, "Ba–Br": 3.17}, "neighbours": {"Ba": "6 Br (2 at 3.17 and 4 at 3.20 Å) [BaBr₆ octahedron, angles 75 to 105°]", "Pb": "6 Br (2 at 3.02, 2 at 3.03 and 2 at 3.04 Å) [PbBr₆ octahedron, angles 76 to 96°]", "Cd": "6 Br (4 at 2.76 and 2 at 2.84 Å) [CdBr₆ octahedron]", "Br1": "2 Pb at 3.04 Å and 1 Ba at 3.17 Å", "Br2": "1 Cd at 2.84 Å and 2 Pb at 3.03 Å", "Br3": "1 Cd at 2.76 Å, 1 Pb at 3.02 Å and 1 Ba at 3.20 Å"}, "lowest_mixture_of_other_formulas": [{"formula": "PbBr2", "space_group": "Pnma", "share_of_atoms": 0.5, "formation_energy_eV_per_atom": -1.055, "structure_is_from": "the Materials Project"}, {"formula": "BaBr2", "space_group": "Pnma", "share_of_atoms": 0.25, "formation_energy_eV_per_atom": -2.556, "structure_is_from": "the Materials Project"}, {"formula": "CdBr2", "space_group": "P6_3mc", "share_of_atoms": 0.25, "formation_energy_eV_per_atom": -1.048, "structure_is_from": "the Materials Project"}], "energy_above_that_mixture_meV_per_atom": 81}, "structure": {"cell": {"a": 6.776, "b": 9.023, "c": 6.978, "beta": 90.56}, "sites": [["Ba", "1a", 0, 0, 0], ["Pb", "2l", 0.5, 0.2654, 0.5], ["Cd", "1b", 0, 0.5, 0], ["Br", "2m", 0.2561, 0, 0.6223], ["Br", "2n", 0.2291, 0.5, 0.6613], ["Br", "4o", 0.2484, 0.282, 0.1408]], "relaxed_in": "r²SCAN+rVV10", "before_relaxation": {"source": "a calculated one from the Alexandria database", "space_group": "P2/m", "cell": {"a": 6.887, "b": 9.206, "c": 7.173, "beta": 90.93}, "sites": [["Ba", "1a", 0, 0, 0], ["Pb", "2l", 0.5, 0.2655, 0.5], ["Cd", "1b", 0, 0.5, 0], ["Br", "2m", 0.2682, 0, 0.6366], ["Br", "2n", 0.2437, 0.5, 0.6678], ["Br", "4o", 0.2383, 0.2817, 0.1496]]}}, "notes_on_the_results": {"notes": ["Through its 6 Br, Ba shares edges with 2 Cd, and corners with 8 Pb. Through its 6 Br, Pb shares edges with 2 Pb, and corners with 4 Ba and 4 Cd. Through its 6 Br, Cd shares edges with 2 Ba, and corners with 8 Pb.", "No moments survive from a start with parallel spins.", "The band gap is indirect, from the zone-boundary point k = (0.5, 0, 0) to a point near k = (0.27, 0, 0.33). The least direct gap lies at the zone-boundary point k = (0.5, 0, 0). Here k is in the reciprocal axes of the conventional cell."], "on_the_method": {"known_error": "On compounds with a large volume per atom in our tests, it missed measured formation enthalpies by 0.06 eV per atom and volumes by 1.7% on average. Its competing phases and elements may have used any of our builds. Put on one zero, their energies agreed within 0.13 meV per atom in nine of ten, but about one magnetic run in fifty ended in another state."}}, "run_times": {"relaxation_and_ground_state": ["The learned potential PET-MAD, first guess at the structure, which DFT may not use (12 atoms): 10 s on 4 vCPUs (AMD EPYC).", "r²SCAN+rVV10 single point, 2 runs (12 atoms): 14 s (16 k-points) and 40 s (24 k-points, spin-polarised) on 4 vCPUs (Intel Xeon).", "r²SCAN+rVV10 relaxation, 2 runs (12 atoms): 7 s (24 k-points, 6 steps) and 7 s (96 k-points, 2 steps) on 16 vCPUs (AMD EPYC).", "r²SCAN+rVV10 single point with band energies, 2 runs (12 atoms, 24 k-points): 9 s (bands at 43 k-points) and 13 s (bands at 71 k-points) on 16 vCPUs (Intel Xeon).", "r²SCAN+rVV10 single point with band energies (12 atoms, 24 k-points, bands at 10 k-points): 20 s on 4 vCPUs (Intel Xeon).", "r²SCAN+rVV10+SOC single point with band energies, 2 runs (12 atoms, 16 k-points): 15 s (bands at 12 k-points) and 34 s (with a search for the band edges over many further k-points) on 16 vCPUs (Intel Xeon).", "Together these used 28 vCPU-minutes."]}}